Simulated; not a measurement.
{"formula": "CrPtGa", "space_group": "Cm", "property": "orbital make-up of the electronic states", "method": {"name": "r²SCAN, with Löwdin's projections of the states", "program": "our DFT code", "known_error": "In our tests on 61 crystals, our DFT code and VASP agreed within 0.05 eV on a centre and 1 point on a share nine times in ten, but another choice of orbitals often changes a share by 10 to 60% of itself, and typically moves a centre by 0.1 eV, or by 0.3 for an early metal's d and 0.7 for a metal's p."}, "notes": ["Our DFT code projects the states on free atoms' orbitals, made orthogonal by Löwdin's method, and our own script averages over energy, so counts and shares are approximate.", "A shell's centre is the mean energy of the middle 80% of its filled states, over all its element's atoms, and its marks are the means around their 10% and 90% points. Its count includes its share of the bonds, so a formally empty shell has one too.", "Energies are from the Fermi level, and states are counted down to −12 eV, or −17 for Cr 3d, Ga 4s and Ga 4p. A shell may have gaps between its marks, so its centre is a mean and needn't be a level. Weight in a distant band can pull a mark far out, and the centre too.", "Densities of states are of both spins, and are converged to about 5%, except beside narrow peaks and in dips. Those at the Fermi level are averaged over about 0.1 eV, so beside a steep edge they take in its tail.", "The rest of the states lies in shells that aren't named, such as most elements' outer s, or in no orbital, as between the atoms. Most metals' empty p shells aren't projected on, so their neighbours' counts and shares take in part of that weight.", "These states are calculated without spin–orbit coupling, which would split Pt 5d.", "The remaining notes are on the crystal's structure and ground state.", "r²SCAN puts the magnetic metals Cr, Fe and Co too low in energy beside many of their compounds, so one that has been made can seem unstable, most of all where that element is among its competing phases.", "r²SCAN can give a metal moments that are too large, or that the real one lacks, and can choose the wrong order.", "r²SCAN's large moments on Cr made several metals' volumes over 5% too large in our tests."], "caution": "The crystal's structure or ground state is in some doubt; see the notes after the results.", "values": {"filled_shells": {"Cr 3d": {"electrons_per_atom": 5.0, "centre_eV": -2.0, "lower_mark_eV": -4.7, "upper_mark_eV": -0.7}, "Pt 5d": {"electrons_per_atom": 9.0, "centre_eV": -3.89, "lower_mark_eV": -5.8, "upper_mark_eV": -1.7}, "Ga 4s": {"electrons_per_atom": 1.2, "centre_eV": -7.37, "lower_mark_eV": -10.0, "upper_mark_eV": -1.8}, "Ga 4p": {"electrons_per_atom": 2.3, "centre_eV": -4.24, "lower_mark_eV": -7.9, "upper_mark_eV": -0.9}}, "states_at_the_fermi_level_per_eV_per_atom": 0.32, "mean_states_per_eV_per_atom_in_ranges_from_the_fermi_level": {"−1.5 to 0 eV": 0.78, "−0.3 to 0 eV": 0.38, "0 to 0.3 eV": 0.28, "0 to 1.5 eV": 0.41}, "shares_at_the_fermi_level_percent": {"Cr 3d": 42, "Ga 4p": 23, "Pt 5d": 18, "Ga 4s": 6, "the rest": 11}, "states_at_the_fermi_level_per_eV_per_atom_of_its_element": {"Cr 3d": 0.4, "Pt 5d": 0.17, "Ga 4s": 0.056, "Ga 4p": 0.22}}, "structure": {"cell": {"a": 8.408, "b": 3.877, "c": 5.515, "beta": 103.09}, "sites": [["Cr", "2a", 0, 0, 0], ["Cr", "2a", 0.323, 0, 0.1548], ["Pt", "2a", 0.3501, 0, 0.672], ["Pt", "2a", 0.655, 0, 0.3348], ["Ga", "2a", 0.674, 0, 0.8311], ["Ga", "2a", 0.9855, 0, 0.474]], "relaxed_in": "r²SCAN", "starting_structure": "a calculated one from the Alexandria database"}, "ground_state": {"method": "r²SCAN", "program": "our DFT code", "energy_above_hull_meV_per_atom": 112, "magnetic_order": "ferrimagnetic"}, "notes_on_the_results": {"notes": ["Within 1.5 eV of the Fermi level the density of states, per eV and atom and averaged over about 0.1 eV, is highest (1.42) at −1.35 eV. It stays above half of that from −2.03 to −0.78 eV, which reaches beyond those 1.5 eV. Within 1.5 eV of the Fermi level it is lowest (0.26) at +0.40 eV.", "The remaining notes are on the crystal's structure and ground state.", "The crystal lies 112 meV per atom above another structure of this formula, one built by analogy with a form of MnPtGa, in space group P6_3/mmc."]}, "run_times": {"this_property": ["Our DFT code, r²SCAN single point with density of states (6 atoms, 700 k-points, 4,332-point k-mesh for the density of states, spin-polarised): 3.0 min on 16 vCPUs (Intel Xeon)."]}}